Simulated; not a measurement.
{"fragment": "SiH2I2", "formula": "SiH2I2", "covered_by": "CO*, 6 in the cell, or 5.7 a nm²", "face": "δ-Ni₂Si(100)", "about": "Part of a network of reactions for the thermal atomic layer deposition of Ni2Si on itself. The slab was cut from the crystal at rev-vdW-DF2's lattice (a = 5.016, b = 3.715, c = 7.040 Å), and is 6.9 Å thick, with its lowest 44% of atoms held and Ni outermost. In rev-vdW-DF2 it had the lowest surface energy, by only 1 to 3%, of 57 endings of 9 low-index faces that aren't polar, each in its smallest cell, at chemical potentials midway between those of the film's equilibria with its two neighbouring solids. In rev-vdW-DF2's tests of this slab with Cl, CO and an adatom, a finer k-mesh than the energies' moved an energy of adsorption by up to 0.007 eV (0.5%), a wider cell (where the site was the same) by 0.009 eV (0.7%), and more held layers by 0.07 eV (5.0%), where the percentages are of those energies' mean size. The film is taken to be this form of the crystal, though it may grow in another, or be amorphous.", "method": "Plane-wave PAW DFT in our DFT code. rev-vdW-DF2 made the structures and vibrations, from starts that learned potentials proposed, and r²SCAN+rVV10, optB88-vdW and RPBE are single points on those structures. optB88-vdW is close kin to rev-vdW-DF2, so their agreement shows little. RPBE has no dispersion, so it binds large fragments too weakly, to the slab and to each other. A star marks what is adsorbed. Energies are electronic, with no zero-point energy unless they say so. PET-MAD ran with D3 dispersion. The slab is Ni48Si24, with its lowest 32 atoms held, in a cell of 1.05 nm² by 27.5 Å, with a dipole correction. Its k-mesh is 2×2 shifted for structures and 3×3 for energies, which are extrapolated from a Gaussian smearing of 0.2 eV. Each energy had a search for lower electronic states. rev-vdW-DF2's also tested for a magnet, and the other methods have spin only where it found one. In a bond or a structure the slab's atoms are marked (s) and the layer's (l), and z is from the slab's highest atom under the layer alone. Atoms count as bonded within 1.22 times the sum of their covalent radii plus 0.1 Å, and hollows of different stacking aren't told apart. Wavenumbers are with the slab held still, so by the reduced mass the stretch of a bond to one of its atoms is too low, by up to about half where that atom is much the lighter. The layer is held still too, so the stretch of a heavy atom's bond to one of its light atoms can be several times too low. The layer's copies are spectators, and whatever the equation names is added to them. Every structure has that same count, which stay whole on the slab but are arranged anew, and its energy is taken against the layer alone, as its own search arranged it, which needn't be the lowest way. What is added can squeeze the spectators into the rest of a small cell, which can cost more than on a wide face at this coverage. Only a metal atom that is added, bare or in a complex, may bond to spectators, and not if one of its ligands is their like. Any other bond to one counts as another species, and so as another step. Whether such a layer would form, or last at a process's temperature, isn't tested here.", "the_layer_alone_in_rev-vdW-DF2": {"copies_by_their_bonds": {"C to 1 Ni": 6}}, "known_errors": ["Against 9 binding energies of H, O and small molecules on Ru, Rh and Ir, derived from measurements, the mean absolute error was 0.33 eV (29% of the mean size) in rev-vdW-DF2, 0.49 (43%) in r²SCAN+rVV10, 0.33 (29%) in optB88-vdW and 0.29 (25%) in RPBE. In rev-vdW-DF2, all of them were too strong. RPBE's error is mostly that of NH₃ and two alkanes, which it binds too weakly or not at all. In rev-vdW-DF2, 7 differences between them of over 0.2 eV (0.61 on average) were 25% off, and 100% had the right sign. So rev-vdW-DF2 missed our pass mark (0.2 eV and 25%, with differences under 50% off and 85% right in sign). Trends between faces are barely tested. No measured case had a halogen, a precursor or a large ligand, or was on Mo or a compound.", "That check is of clean faces. Among spectators only two values were checked, water's binding among O on Ru and CO's barrier to burning among O on Rh (with 0.44 of a layer, against the measured 0.5), and the mean absolute error was 0.18 eV (20% of the mean size) in rev-vdW-DF2, 0.33 (37%) in r²SCAN+rVV10, 0.18 (21%) in optB88-vdW and 0.27 (30%) in RPBE. These are too few for a pass.", "A lower arrangement may exist. A fragment that is no step's reactant has seldom had such a start.", "Of 161 random states and tops on covered faces, a search twice as long from another seed found one lower by over 0.1 eV for 29 (18%), by 1.12 eV at most, and only a higher one for 25. It found one for 1 of the 2 that had none.", "In 14 random cases with no spin in the narrower cells, VASP's r²SCAN+rVV10 gave the saddles' heights over their two ends within 0.008 eV of this program's on average (1.0% of their mean size), and 0.04 eV at worst."], "search": "The learned potential PET-MAD relaxed 56 starts, and then 32 changes to the lowest. The starts brought the free molecule down onto the layer or into a hole in it, or took its poses from the clean face, so a lower form may lie behind a barrier. Some were set aside, as it broke up (19 starts). Another learned potential relaxed the lowest again. DFT relaxed 4 of the proposed structures.", "reaction": "SiH2I2(g) → SiH2I2*", "its_energy_eV": {"covered": {"rev-vdW-DF2": -1.65, "r²SCAN+rVV10": -1.92, "optB88-vdW": -1.67, "RPBE": -0.08, "range": "1.84 eV, 138% of their mean size (0.27 eV without RPBE)", "signs": "agree"}, "clean": {"rev-vdW-DF2": -2.64, "r²SCAN+rVV10": -2.85, "optB88-vdW": -2.52, "RPBE": -1.35}}, "rise_from_the_clean_face_eV": {"rev-vdW-DF2": 0.98, "r²SCAN+rVV10": 0.94, "optB88-vdW": 0.85, "RPBE": 1.26, "range": "0.41 eV, 41% of their mean size (0.13 eV without RPBE)", "signs": "agree"}, "entrance": "PET-MAD pressed the molecule through the layer onto the slab and lifted it off in several ways, and DFT relaxed only the highest point of the lowest one or two, with the height of its centre held and springs that keep its bonds from stretching far, which can raise it. A point whose layer then moved by over 0.8 Å is passed over, so the easiest way in may be lower. It lay 2.7 Å from the slab, and at -0.34 eV against the free molecule in rev-vdW-DF2. So no clear barrier over the gas was seen, but the potential may hide one further in. In rev-vdW-DF2 it takes 0.9 eV/Å to hold it there, so it's on a steep slope, and the top lies elsewhere. The layer moved by up to 0.6 Å in that relaxation, so a point further in may lie higher.", "in_rev-vdW-DF2": {"bonded": "Si to 2 Ni; H to 1 Ni; I to 1 Ni", "bonded_on_the_clean_face": "I to 1 Ni; Si to 2 Ni; H to 1 Ni; I to 2 Ni", "bonds_to_the_slab_Å": {"Si2–Ni(s)": [2.28, 2.31], "H4–Ni(s)": [1.55], "I5–Ni(s)": [2.52]}, "own_bonds_Å": {"I1–Si2": 2.47, "Si2–H3": 1.49, "Si2–H4": 1.8, "Si2–I5": 2.9}, "bader_charge_e": -0.01, "bader_charges_e": {"I1": -0.45, "Si2": 1.61, "H3": -0.62, "H4": -0.34, "I5": -0.22}, "work_function_eV": {"the_layer_alone": 5.7, "with_it": 5.57}, "wavenumbers_cm-1": "27 39 42 60 83 126 218 246 384 435 648 729 768 1665 2181", "to_the_nearest_spectators_Å": ["H3–C(l) 2.77", "I5–C(l) 3.47", "I1–C(l) 3.60"], "structure_Å": "I1 0.00 0.00 3.45; Si2 0.70 -1.59 1.70; H3 1.70 -2.46 2.37; H4 1.82 -0.38 0.97; I5 -1.38 -3.53 2.24; Ni(s) 1.15 -0.76 -0.38; Ni(s) -0.59 -2.57 0.05; C(l) 4.18 -3.16 1.34; C(l) -3.86 -5.81 1.37; C(l) -1.64 2.39 1.32"}, "doubts": ["Some of these results are doubtful; see the notes after them."], "notes_on_the_results": {"doubts": ["On PET-MAD 19 of 56 starts of SiH2I2* broke up, so it may split where it reaches the slab, as most of those starts put it in a ready hole in the layer. Its state is only the lowest that stayed whole.", "In rev-vdW-DF2 2 of 5 starts of SiH2I2* on the clean face didn't stay as they were. The lowest of those became SiHI2* + H*, 0.02 eV below the given state, which may be short-lived.", "On PET-MAD 56 of 112 starts of SiH2I2* on the clean face broke up, so it may split as it lands. Its state is only the lowest that stayed whole."]}, "run_times": ["a search for a fragment's layers with the learned potential PET-MAD (112 atoms): 4,357 s on 16 vCPUs (AMD EPYC).", "anneals by molecular dynamics, and relaxations with a learned potential, and not DFT (84 atoms): 110 s on one shared H100.", "relaxations with a learned potential, and not DFT, 2 runs (84 to 89 atoms): 2 s each on one shared H100.", "rev-vdW-DF2 relaxation of a slab in our DFT code, 9 runs (84 to 89 atoms): 111 to 388 s each on 16 vCPUs (AMD EPYC, Intel Xeon).", "rev-vdW-DF2 single point on a slab in our DFT code, with a search for lower electronic states, 5 runs (84 to 89 atoms): 38 to 872 s each on 16 vCPUs (AMD EPYC, Intel Xeon).", "a search for a fragment's poses with the learned potential PET-MAD (77 atoms): 854 s on 16 vCPUs (Intel Xeon).", "a search for a fragment's poses among spectators with the learned potential PET-MAD (89 atoms): 989 s on 16 vCPUs (AMD EPYC).", "r²SCAN+rVV10 single point on a slab in our DFT code, with a search for lower electronic states, 3 runs (84 to 89 atoms): 182 to 442 s each on 16 vCPUs (AMD EPYC, Intel Xeon).", "optB88-vdW single point on a slab in our DFT code, with a search for lower electronic states, 3 runs (84 to 89 atoms): 70 to 101 s each on 16 vCPUs (AMD EPYC, Intel Xeon).", "RPBE single point on a slab in our DFT code, with a search for lower electronic states, 3 runs (84 to 89 atoms): 35 to 88 s each on 16 vCPUs (AMD EPYC, Intel Xeon).", "rev-vdW-DF2 force constants of an adsorbate by finite differences in our DFT code (89 atoms): 658 s on 16 vCPUs (Intel Xeon).", "rev-vdW-DF2 relaxation with a molecule's height held in our DFT code, with the learned potential PET-MAD choosing the steps, 2 runs (89 atoms): 173 to 218 s each on 16 vCPUs (AMD EPYC, Intel Xeon)."]}